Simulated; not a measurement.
{"material": "amorphous Ge₄₄Si₂₃Te₂₀Se₁₃", "nominal_atomic_percent": {"Ge": 44.0, "Se": 13.0, "Si": 23.0, "Te": 20.0}, "how_its_cells_were_made": "A learned potential (a NEP) cooled 6 melts of about 100 atoms (starting temperature 1200 K) at 0.7 K/ps, under 0.3 GPa, and another, PET-MAD, annealed them. VASP, in r²SCAN+rVV10 without spin, then relaxed each glass's atoms and volume at 0 K. The melts were cooled under a load, which was chosen to bring six trial glasses near their measured densities. So fast a quench leaves more disorder than a real glass has, and the composition may really crystallise or unmix.", "cells": 6, "density": {"method": "The volume that VASP's r²SCAN+rVV10 gave after the learned potential's quench.", "known_error": "It was about 4% under the measured density in 32 chalcogenide glasses and films.", "g_per_cm3": 4.67}, "thermal_conductivity": {"method": "Calculated by the harmonic theory of Allen and Feldman, in r²SCAN+rVV10 without spin, by our plane-wave PAW DFT code. That relaxed each cell's atoms again at its volume, to 0.003 eV/Å, and found its force constants by perturbation theory, at 300 eV and Γ. They were interpolated to 4×4×4 wavevectors, with the long-ranged forces of the Born charges. Those forces are left out in cells 1 and 4, where the filled and empty levels at that k-point, which may be a defect's, lie within 0.5 eV, and the levels there are smeared by 0.05 eV. A mode's diffusivity sums its couplings to the others by the heat flux, and we gave that sum's delta function a Gaussian's standard deviation of 0.49 to 0.52 meV, which is four spacings of the lower half of the modes. The modes have Bose–Einstein statistics, and the structure is frozen at every temperature. Anharmonicity, the long free paths of sound waves, any electrons' heat and a film's interfaces are left out.", "known_error": "It usually reads low, and it failed its check on changes. For about 35 chalcogenide glasses and films at room temperature, it gave a median of about 0.75 of the measured value, and 0.6 to 1.15 for eight in ten. Most bulk selenides read about 0.7, as did Ge₂Sb₂Te₅, the best-measured film, while one laboratory's films and two Te-rich glasses mostly read high. It followed the changes among bulk Ge–Ga–Se glasses, but among like tellurides it did worse than assuming none. Other temperatures are unchecked, and many such glasses soften or crystallise below 600 K.", "numerical_tests": "In tests on about ten chalcogenide cells, another k-point moved the value at 300 K by up to 4%, and the recommended 500 eV by about 1% at most. Leaving out the Born charges' forces lowered it by 2 to 6%. VASP's force constants, with our own sum, gave 7% more in one cell. Twice the atoms moved GeSe₂'s by −1 ± 3%.", "at_300_k_w_per_m_k": 0.212, "its_standard_error_over_the_cells": 0.006, "by_cell_at_300_k_w_per_m_k": {"1": 0.221, "2": 0.206, "3": 0.207, "4": 0.224, "5": 0.226, "6": 0.186}, "thermal_diffusivity_at_300_k_mm2_per_s": 0.146, "by_temperature_w_per_m_k": {"100 K": 0.185, "150 K": 0.2, "200 K": 0.206, "250 K": 0.21, "300 K": 0.212, "400 K": 0.214, "500 K": 0.215, "600 K": 0.215}}, "minimum_thermal_conductivity": {"method": "Cahill and Pohl's formula, for comparison, with the speeds of sound from Voigt's averages of VASP's r²SCAN+rVV10 elastic constants. For those a learned potential proposed how the ions follow a strain.", "known_error": "It reads high. For about 35 chalcogenides, the value at 300 K was a median 1.3 times the measured one, and 1.1 to 2.1 for eight in ten. Such cells' Young's moduli average about 14% under the measured ones, so the speeds are probably a little low.", "longitudinal_and_transverse_speeds_km_per_s": [3.65, 2.1], "at_300_k_w_per_m_k": 0.47, "at_high_temperature_w_per_m_k": 0.49}, "thermodynamics": {"method": "Our harmonic sums over the same r²SCAN+rVV10 modes of our DFT code, at constant volume.", "known_error": "They weren't checked against measurements. They leave out anharmonicity, expansion, the glass transition and the configurational entropy.", "heat_capacity_j_per_g_k": {"100 K": 0.206, "150 K": 0.255, "200 K": 0.283, "250 K": 0.299, "300 K": 0.309, "400 K": 0.32, "500 K": 0.326, "600 K": 0.329}, "vibrational_entropy_at_300_k_j_per_k_and_mole_of_atoms": 35.6, "zero_point_energy_mev_per_atom": 33.8}, "vibrations": {"method": "Our sums over the same harmonic r²SCAN+rVV10 modes and Allen–Feldman diffusivities of our DFT code, with the cells pooled. A participation ratio is 1 where all atoms share a mode's energy equally.", "known_error": "They weren't checked against measurements. In four cells of various glasses, VASP's wavenumbers agreed within about 5 cm⁻¹ (root mean square). So small a cell describes the lowest band poorly, and overstates a localised mode's participation ratio.", "columns": ["per cent of the modes", "their mean diffusivity in mm²/s", "per cent of the conductivity at 300 K", "their mean participation ratio at Γ", "per cent of the infrared intensity at Γ, by the Born charges of cells 2, 3, 5 and 6"], "by_wavenumber_per_cm": {"0 to 50": [8.7, 0.431, 27.8, 0.26, 3.3], "50 to 100": [25.8, 0.232, 44.1, 0.41, 10.9], "100 to 150": [15.3, 0.139, 15.4, 0.35, 13.5], "150 to 200": [11.8, 0.085, 7.1, 0.25, 13.7], "200 to 250": [12.0, 0.042, 3.4, 0.18, 13.4], "250 to 300": [7.4, 0.021, 1.0, 0.11, 8.3], "300 to 350": [5.3, 0.013, 0.4, 0.05, 13.3], "350 to 400": [7.6, 0.017, 0.7, 0.06, 13.1], "400 to 450": [3.7, 0.006, 0.1, 0.04, 8.0], "450 to 500": [2.0, 0.003, 0.0, 0.04, 2.3], "500 to 550": [0.4, 0.001, 0.0, 0.03, 0.3]}}, "dielectric_response": {"method": "Perturbation theory in r²SCAN+rVV10 by our DFT code, on one shifted k-point, with the ions' part from the harmonic modes at Γ. One soft mode can dominate that part in a cell, so these are medians over cells 2, 3, 5 and 6.", "known_error": "These weren't checked against measurements, and defect levels in a quenched cell's gap can inflate them. In 99 chalcogenide cells the electronic constant was a median 6% above that of a method in VASP, and the static one 9%. In cells 2, 3, 5 and 6, the program warned that the k-points may be too few for this response.", "electronic_dielectric_constant": 15.5, "static_dielectric_constant": 22.9, "mean_born_charges_e": {"Ge": 0.76, "Se": -1.81, "Si": 0.89, "Te": -1.62}}, "run_times": ["r²SCAN+rVV10 relaxation, perturbation theory and Allen–Feldman sums in our DFT code, 2 runs (100 atoms): 623 to 940 s each on 16 vCPUs (AMD EPYC).", "r²SCAN+rVV10 relaxation, perturbation theory with a field and Allen–Feldman sums in our DFT code, 4 runs (100 atoms): 746 to 1,051 s each on 16 vCPUs (AMD EPYC)."]}